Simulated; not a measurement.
{"formula": "TaWO6", "space_group": "Fm-3m", "property": "magnetic ordering temperature, exchange couplings and magnons", "method": {"name": "r²SCAN linear response, with a classical Monte Carlo", "program": "The DFT code and UppASD 6.0.2"}, "notes": ["These values belong to the calculated collinear order, which may well not be the real one, and another order would have others.", "The spins are turned slightly, with all the electrons free to relax, and the energy is mapped on E = −Σ J e·e over pairs of unit vectors, so a positive J favours parallel spins.", "The Curie–Weiss temperature is much rougher than an ordering temperature, and can have the wrong sign where couplings compete.", "A coupling's neighbours are the number of such pairs that an atom of its first site has, on average.", "The values leave out spin–orbit coupling.", "The remaining notes are on the crystal's structure and ground state.", "Without a U, r²SCAN can turn an insulating oxide or halide with moments into a metal.", "r²SCAN can give a metal moments that are too large, or that the real one lacks, and can choose the wrong order."], "caution": "Some of these results are doubtful; see the notes after them.", "structure": {"cell": {"a": 7.719}, "sites": [["Ta", "4a", 0, 0, 0], ["W", "4b", 0.5, 0.5, 0.5], ["O", "24e", 0.2544, 0, 0]], "relaxed_in": "r²SCAN", "starting_structure": "a calculated one from the Alexandria database"}, "values": {"curie_temperature_K": 146, "mean_field_temperature_K": 210, "curie_weiss_temperature_K": 210, "model_keeps_the_order": true, "magnon_bandwidth_meV": 1110, "mean_spins_with_what_they_induce_μB": {"O": 0.17}, "chief_couplings": [{"pair": "O–O", "distance_Å": 2.68, "neighbours": 4, "J_meV": 6.23}, {"pair": "O–O", "distance_Å": 2.78, "neighbours": 4, "J_meV": 5.6}, {"pair": "O–O", "distance_Å": 3.79, "neighbours": 1, "J_meV": 1.78}, {"pair": "O–O", "distance_Å": 3.86, "neighbours": 4, "J_meV": 4.1}, {"pair": "O–O", "distance_Å": 3.93, "neighbours": 1, "J_meV": 0.77}, {"pair": "O–O", "distance_Å": 4.73, "neighbours": 16, "J_meV": -1.54}, {"pair": "O–O", "distance_Å": 5.46, "neighbours": 8, "J_meV": 1.87}, {"pair": "O–O", "distance_Å": 5.46, "neighbours": 4, "J_meV": 0.05}]}, "ground_state": {"method": "r²SCAN", "program": "dft", "energy_above_hull_meV_per_atom": 160, "magnetic_order": "ferromagnetic"}, "notes_on_the_results": {"notes": ["No d or f shell in it has a moment of over 0.25 μB, so the model takes the atoms with the largest moments for its spins. Such moments needn't act as rigid spins, so its temperatures may be far off.", "An oxide or a halide without a gap is often a false metal, whose couplings can be far from the real crystal's.", "In this calculation it is a metal.", "All of one atom's couplings add up to: O +54.2 meV. The model fades them out between 12 and 24 Å, and each sum is of the faded ones, though the chief couplings are given whole.", "In the model this order is stable against every small turn, so no spiral, canting or other order lies lower.", "Moments this small change their size as they turn, which the model leaves out, so the temperatures may be wrong by a factor of two or more. Couplings that oppose this order cancel 41% of those that favour it. The Monte Carlo's figure is sensitive to errors in that share.", "The magnons are from linear spin-wave theory without anisotropy, and the stiffness D of ħω = Dq² is 538 meV Å². That is an exchange stiffness A of 1.9 pJ/m. But the long waves depend too much on distant couplings for that to be given as a value. The higher magnons would be broadened by the electrons' spin flips. The model holds these small moments at a fixed size, so its magnons may be far off.", "The response is on a k-mesh of 729 points, with a smearing of 0.1 eV.", "A metal's distant couplings converge slowly. In our test on 142 metals of up to 16 atoms, by the force theorem, a k-mesh 1.5 times as fine, with the couplings faded out by 36 Å, changed the mean-field temperature by a median 1%. It changed those stiffnesses and magnon speeds that we would give as values by a median 3%, and one in ten by over 14%, and it reversed the order's stability against small turns in 9 of the metals."]}, "run_times": {"this_property": ["r²SCAN single point (8 atoms, 5×5×5 k-mesh, spin-polarised, light settings): 6 s on 4 vCPUs (AMD EPYC).", "r²SCAN single point with exchange couplings (8 atoms, 9×9×9 k-mesh, spin-polarised): 11 min on 4 vCPUs (Intel Xeon).", "UppASD, classical Heisenberg Monte Carlo temperature scan with the model's ground state and spin waves (6 spins and 9,204 couplings per cell, supercells of some thousands of spins): 6.5 min on 4 vCPUs (AMD EPYC).", "Together these used 72 vCPU-minutes."]}}